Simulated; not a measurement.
{"formula": "NaSCN", "space_group": "Pnma", "property": "orbital make-up of the electronic states", "method": {"name": "r²SCAN, with Löwdin's projections of the states", "program": "our DFT code", "known_error": "In our tests on 61 crystals, our DFT code and VASP agreed within 0.05 eV on a centre and 1 point on a share nine times in ten, but another choice of orbitals often changes a share by 10 to 60% of itself, and typically moves a centre by 0.1 eV, or by 0.3 for an early metal's d and 0.7 for a metal's p."}, "notes": ["Our DFT code projects the states on free atoms' orbitals, made orthogonal by Löwdin's method, and our own script averages over energy, so counts and shares are approximate.", "A shell's centre is the mean energy of the middle 80% of its filled states, over all its element's atoms, and its marks are the means around their 10% and 90% points. Its count includes its share of the bonds, so a formally empty shell has one too.", "What a shell has below the lowest energy that is counted, as in the 2s bands of N, O and F, is left out, so its count can be short.", "Energies are from the valence-band top, and states are counted down to −12 eV. A shell may have gaps between its marks, so its centre is a mean and needn't be a level. Weight in a distant band can pull a mark far out, and the centre too.", "The shares of the highest filled and the lowest empty state are means over any states that are degenerate with them. Those within 0.3 eV can differ, since a flatter band nearby can outweigh that state.", "The rest of the states lies in shells that aren't named, such as most elements' outer s, or in no orbital, as between the atoms. Most metals' empty p shells aren't projected on, so their neighbours' counts and shares take in part of that weight.", "The remaining notes are on the crystal's structure and ground state.", "The gap in r²SCAN is typically 20 to 30% too narrow, by our tests."], "caution": "The crystal's structure or ground state is in some doubt; see the notes after the results.", "values": {"filled_shells": {"C 2p": {"electrons_per_atom": 2.1, "centre_eV": -4.06, "lower_mark_eV": -4.9, "upper_mark_eV": -3.7}, "N 2p": {"electrons_per_atom": 3.8, "centre_eV": -3.36, "lower_mark_eV": -4.9, "upper_mark_eV": -0.6}, "S 3p": {"electrons_per_atom": 4.4, "centre_eV": -2.01, "lower_mark_eV": -6.0, "upper_mark_eV": -0.3}}, "shares_within_0.3_eV_of_the_valence_band_top_percent": {"S 3p": 74, "N 2p": 24, "the rest": 1}, "shares_within_0.3_eV_of_the_conduction_band_bottom_percent": {"C 2p": 41, "N 2p": 27, "S 3p": 8, "the rest": 25}, "shares_of_the_highest_filled_state_percent": {"S 3p": 76, "N 2p": 23, "the rest": 1}, "shares_of_the_lowest_empty_state_percent": {"C 2p": 39, "N 2p": 25, "S 3p": 7, "the rest": 28}}, "structure": {"cell": {"a": 13.343, "b": 4.019, "c": 5.614}, "sites": [["Na", "4c", 0.1047, 0.25, 0.0597], ["C", "4c", 0.3844, 0.25, 0.1244], ["N", "4c", 0.4338, 0.25, 0.2985], ["S", "4c", 0.3145, 0.25, 0.8867]], "relaxed_in": "r²SCAN", "starting_structure": "a measured one from the Crystallography Open Database"}, "ground_state": {"method": "r²SCAN", "program": "our DFT code", "energy_above_hull_meV_per_atom": 60, "magnetic_order": "none"}, "notes_on_the_results": {"notes": ["The remaining notes are on the crystal's structure and ground state.", "Learned potentials relaxed some other structures of this formula and put them higher, and DFT didn't calculate them, so one may still be lower."]}, "run_times": {"this_property": ["Our DFT code, r²SCAN single point with density of states (16 atoms, 90 k-points, 700-point k-mesh for the density of states): 17 s on 16 vCPUs (AMD EPYC)."]}}